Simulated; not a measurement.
{"formula": "Ba2YTaO6", "space_group": "I4/m", "property": "phonon spectrum", "method": {"name": "harmonic phonons by finite displacements in r²SCAN", "program": "The DFT code for the forces and phonopy 4.13 for the interpolation, with our own scripts for the force constants and sums", "known_error": "In our tests of r²SCAN on insulators without moments, the highest optical frequency at Γ, without any longitudinal shift, was typically 1.3% from the measured one (91 crystals) and the entropy at 298 K 1.2% (62), with nine in ten within about 6 and 4%, but one soft polar mode was 30% too low."}, "notes": ["The force constants are from frozen waves at 4 distinct wavevectors, on a superlattice that is at least 11 Å across.", "The LO–TO splitting is from Born charges and ε∞ found by perturbation theory with r²SCAN.", "The sums over the modes are given whether or not the crystal survives to each temperature, and leave out anharmonicity and thermal expansion.", "An instability between the calculated wavevectors could be missed, as could a weak one to a uniform strain.", "The Debye temperature is that of a Debye spectrum with the same mean frequency, and can lie far from the usual one, which rests on the sound waves.", "Wavevectors q are in the reciprocal axes of the conventional cell.", "The values leave out spin–orbit coupling.", "The remaining notes are on the crystal's structure and ground state.", "In a wide-gap oxide of Ti, V, Nb, Ta, Mo or W, the gap in r²SCAN is typically 0 to 15% below the measured edge of absorption, by our tests."], "caution": "Some of these results are doubtful; see the notes after them.", "structure": {"cell": {"a": 5.965, "c": 8.48}, "sites": [["Ba", "4d", 0, 0.5, 0.25], ["Y", "2a", 0, 0, 0], ["Ta", "2b", 0, 0, 0.5], ["O", "4e", 0, 0, 0.2645], ["O", "8h", 0.2394, 0.29, 0]], "relaxed_in": "r²SCAN", "starting_structure": "a calculated one from the Materials Project"}, "values": {"has_imaginary_modes": false, "highest_frequency_cm-1": 815, "optical_frequencies_at_gamma_cm-1": [22, 22, 101, 101, 102, 102, 104, 110, 110, 198, 198, 209, 211, 211, 214, 261, 263, 263, 382, 382, 385, 525, 525, 528, 569, 570, 815], "frequencies_at_zone_boundary_cm-1": {"q = (1/2, 1/2, 0)": [60, 76, 81, 81, 82, 98, 98, 102, 120, 130, 192, 203, 205, 211, 216, 216, 218, 242, 319, 322, 336, 341, 415, 421, 510, 515, 516, 575, 714, 796], "q = (0, 0, 1)": [74, 74, 79, 79, 79, 91, 101, 101, 120, 150, 187, 187, 203, 209, 209, 229, 229, 238, 316, 316, 336, 336, 418, 422, 512, 514, 514, 576, 716, 795], "q = (1/2, 0, 1/2)": [74, 76, 80, 82, 83, 86, 126, 130, 132, 135, 153, 163, 184, 220, 222, 227, 233, 243, 287, 297, 354, 360, 395, 417, 533, 534, 563, 564, 727, 792]}, "dispersion_cm-1": {"(ζ, 0, 0)": {"ζ = 0": [0, 0, 0, 22, 22, 101, 101, 102, 104, 110, 111, 126, 198, 204, 209, 211, 214, 252, 261, 263, 382, 382, 385, 386, 525, 528, 569, 570, 688, 815], "ζ = 1/2*": [66, 67, 78, 85, 89, 96, 117, 129, 133, 143, 145, 154, 195, 215, 226, 228, 242, 262, 275, 289, 347, 362, 407, 409, 530, 533, 555, 565, 726, 801], "ζ = 1": [74, 74, 79, 79, 79, 91, 101, 101, 120, 150, 187, 187, 203, 209, 209, 229, 229, 238, 316, 316, 336, 336, 418, 422, 512, 514, 514, 576, 716, 795]}, "(ζ, ζ, 0)": {"ζ = 0": [0, 0, 0, 22, 22, 101, 101, 102, 104, 110, 111, 126, 198, 204, 209, 211, 214, 252, 261, 263, 382, 382, 385, 386, 525, 528, 569, 570, 688, 815], "ζ = 1/4*": [33, 59, 72, 91, 91, 91, 102, 106, 111, 129, 139, 158, 203, 213, 215, 219, 228, 232, 279, 280, 368, 371, 399, 402, 524, 528, 546, 578, 710, 808], "ζ = 1/2": [60, 76, 81, 81, 82, 98, 98, 102, 120, 130, 192, 203, 205, 211, 216, 216, 218, 242, 319, 322, 336, 341, 415, 421, 510, 515, 516, 575, 714, 796]}, "(0, 0, ζ)": {"ζ = 0": [0, 0, 0, 22, 22, 101, 101, 102, 102, 104, 111, 130, 198, 198, 211, 211, 214, 254, 263, 263, 382, 382, 385, 389, 525, 525, 569, 570, 691, 815], "ζ = 1/2*": [53, 53, 84, 87, 87, 93, 103, 103, 122, 122, 124, 152, 205, 206, 206, 226, 227, 227, 278, 278, 368, 368, 403, 404, 520, 520, 547, 573, 706, 801], "ζ = 1": [74, 74, 79, 79, 79, 91, 101, 101, 120, 150, 187, 187, 203, 209, 209, 229, 229, 238, 316, 316, 336, 336, 418, 422, 512, 514, 514, 576, 716, 795]}}, "density_of_states": {"bin_width_cm-1": 50, "percent_of_modes": [1, 19, 15, 7, 15, 7, 4, 5, 6, 0, 9, 5, 0, 0, 3, 2, 1]}, "mean_frequency_cm-1": 280, "mean_frequency_by_element_cm-1": {"Ba": 95, "Y": 209, "Ta": 180, "O": 370}, "debye_temperature_of_the_mean_frequency_K": 537, "widest_gap_cm-1": 110, "branch_groups": [{"branches": 24, "range_cm-1": [0, 422], "kinetic_energy_percent": {"O": 50, "Ba": 25, "Y": 12, "Ta": 12}}, {"branches": 4, "range_cm-1": [510, 578], "kinetic_energy_percent": {"O": 99}}, {"branches": 1, "range_cm-1": [688, 731], "kinetic_energy_percent": {"O": 96}}, {"branches": 1, "range_cm-1": [787, 815], "kinetic_energy_percent": {"O": 99}}], "zero_point_energy_meV_per_atom": 52.1, "vibrational_free_energy_meV_per_atom": {"50 K": 52, "100 K": 49, "200 K": 35, "298 K": 12, "600 K": -97, "1000 K": -299}, "vibrational_entropy_J_per_K_mol_atoms": {"50 K": 2.6, "100 K": 8.4, "200 K": 18.5, "298 K": 26.2, "600 K": 41.9, "1000 K": 54.3}, "isochoric_heat_capacity_J_per_K_mol_atoms": {"50 K": 5.4, "100 K": 11.4, "200 K": 17.8, "298 K": 20.8, "600 K": 23.7, "1000 K": 24.5}, "isochoric_specific_heat_at_298_K_J_per_g_K": 0.324, "mean_on_site_force_constant_N_per_m": {"Ba": 90, "Y": 259, "Ta": 463, "O": 167}, "rms_displacement_along_one_axis_at_298_K_Å": null, "rms_displacement_along_one_axis_at_0_K_Å": null, "rms_displacement_by_axis_at_298_K_Å": null}, "ground_state": {"method": "r²SCAN", "program": "dft", "energy_above_hull_meV_per_atom": 0, "magnetic_order": "none"}, "notes_on_the_results": {"notes": ["No mode is imaginary at the wavevectors that were calculated. Between them the interpolation dips to 9i cm⁻¹ in a few modes, which is probably its own error.", "The optical frequencies at Γ are without the shift of the longitudinal modes, which takes none above the highest.", "The zone's boundary is listed only where a wave doubles the cell. The softest mode there has 61% of its kinetic energy on O and 39% on Ba. O moves furthest.", "The displacements are unsettled and may be far off, and the sums at 50 to 200 K are less sure than the rest, since they rest on the longest waves, which the interpolation makes too soft.", "The dispersion's lines are in the reciprocal axes of the conventional cell, and run from Γ up to the wave that doubles the primitive cell. A point with * is interpolated, which is least sure for the lowest branches, and can make a real mode imaginary. At ζ = 0 the longitudinal modes have their shift for that direction. Here the interpolation may well make the lowest modes too soft."]}, "run_times": {"this_property": ["r²SCAN single point, 47 runs: from 6 s (10 atoms, 4×4×4 k-mesh) to 44 s (20 atoms, 32 k-points) on 4 vCPUs, summing to 14 min.", "r²SCAN DFPT permittivity and Born charges with their ground state (10 atoms, 4×4×4 k-mesh, further k-points of its own for the field's response): 5 s on 16 vCPUs (AMD EPYC).", "phonopy, phonon spectrum and thermal properties from given force constants (10 atoms): 5 s on 4 vCPUs (AMD EPYC).", "phonopy, phonon density of states from given force constants (10 atoms): 4 s on 4 vCPUs (AMD EPYC).", "phonopy, phonon dispersion from given force constants (10 atoms): 2 s on 4 vCPUs (AMD EPYC).", "Together these used 58 vCPU-minutes."]}}